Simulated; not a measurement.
{"formula": "CdBeTe2", "space_group": "I-42d", "property": "point defect", "of": {"defect": "interstitial Cd"}, "method": {"name": "r²SCAN+rVV10 supercell at one k-point, searched from several starting structures in PBEsol, corrected for its size, and set against HSE06's band edges", "program": "VASP 6.6.1, with our DFT code for the band edges and the permittivity, and pydefect 0.10.1 for the correction"}, "notes": ["Charges from +2 to −2 were calculated, in a supercell of 48 atoms whose images lie 11.4 Å apart. There, at one mean-value k-point, away from Γ, VASP relaxed eleven defect structures with PBEsol, and then, with r²SCAN+rVV10, the best at each charge that the defect held. A relaxation stops, often at its first step in the second functional, once it is predicted to gain under 4 meV more in the first or 8 meV in the second, and that gain is counted. One that runs out of steps may have up to 50 meV left. The size correction (after Kumagai and Oba) uses a static permittivity of 9.6 to 10.0 by axis.", "The remaining notes are on the crystal's structure and ground state.", "The gap in r²SCAN+rVV10 is typically 20 to 30% too narrow, by our tests.", "With spin–orbit coupling a gap in r²SCAN+rVV10 is usually too narrow, so it needn't be nearer the real one than the gap without."], "values": {"host_band_gap_eV": 2.73, "stable_charges": [2, 1, 0, -2], "transition_levels": [{"charges": "+2/+1", "above_valence_band_eV": 1.03, "below_conduction_band_eV": 1.7}, {"charges": "+1/0", "above_valence_band_eV": 1.58, "below_conduction_band_eV": 1.16}, {"charges": "0/-2", "above_valence_band_eV": 2.38, "below_conduction_band_eV": 0.35}], "formation_energy_with_fermi_level_at_valence_band_top_eV": {"+2": 0.47, "+1": 1.5, "0": 3.07, "-1": 5.59, "-2": 7.83}, "formation_energy_with_fermi_level_in_mid_gap_eV": 2.86, "growth_for_these_energies": {"favours_the_defect": "most", "chemical_potentials_from_elements_at_0_K_eV": {"Cd": -0.11}, "in_equilibrium_with": ["the phases into which the crystal would decompose, in its place", "elemental Be", "solid BeTe from the Materials Project", "solid CdTe from the Materials Project"]}, "opposite_growth": {"chemical_potentials_from_elements_at_0_K_eV": {"Cd": -1.03}, "in_equilibrium_with": ["the phases into which the crystal would decompose, in its place", "elemental Te", "solid CdTe from the Materials Project"], "adds_to_formation_energy_eV": 0.92}, "unpaired_electrons": {"+2": 0, "+1": 1, "0": 0, "-2": 0}, "capture_of_a_carrier": {"charge_before": 0, "captures": "hole", "zero_phonon_line_eV": 1.58, "relaxation_energy_eV": 0.2, "mean_phonon_energy_meV": 34, "huang_rhys_factor": 5.8, "classical_barrier_to_nonradiative_capture_eV": 2.39, "emission_peak_if_radiative_eV": 1.38, "emission_width_at_300_K_eV": 0.26}}, "structure": {"cell": {"a": 6.141, "c": 11.774}, "sites": [["Cd", "4a", 0, 0, 0], ["Be", "4b", 0, 0, 0.5], ["Te", "8d", 0.3002, 0.25, 0.125]], "relaxed_in": "r²SCAN+rVV10", "starting_structure": "a calculated one from the Alexandria database"}, "ground_state": {"method": "r²SCAN+rVV10", "program": "our DFT code", "energy_above_hull_meV_per_atom": 18, "magnetic_order": "none"}, "notes_on_the_results": {"notes": ["Aligned by the mean electrostatic potential, HSE06's valence-band top lies 0.25 eV below r²SCAN+rVV10's, and its conduction-band bottom 0.19 eV above r²SCAN+rVV10's, whose gap is 2.29 eV with the supercell's settings. These values leave out spin–orbit coupling, which narrows the ground state's gap by 0.26 eV. Unless it is said below, a deep level stays put while those edges move, so its depth changes by that edge's shift.", "The level (0/−2) takes more than one electron at once (negative U), and there the charge −1 lies 0.13 eV higher.", "At a charge of +2, it has 4 Te at 2.79 Å, 3 Cd at 2.96 to 3.21 Å and 3 Be at 3.14 to 3.29 Å. At a charge of +1, with one unpaired electron and 41% of the atoms' spin on one Cd, it has 2 Be at 2.71 Å, 2 Cd at 2.81 Å and 5 Te at 3.00 to 3.15 Å. At a charge of 0, it has 2 Be at 2.64 to 2.68 Å, 2 Cd at 2.72 to 2.78 Å and 4 Te at 3.05 to 3.15 Å. At a charge of −2, it has 1 Be at 2.63 Å, 3 Cd at 2.73 to 3.04 Å and 1 Te at 2.94 Å, and one Cd atom has moved 1.6 Å towards it.", "These energies put the crystal 18 meV per atom above its competing phases of other formulas, which is within the functional's error, so it is taken as level with them, which narrows the chemical potentials' range or fixes them. From its element at 0 K, whatever else that would form, it costs 0.11 eV less.", "At a charge of 0 the defect can capture a hole from the valence-band top, which frees 1.58 eV. The atoms then move, by 2.5 amu^½ Å in mass-weighted distance, and give 0.20 eV to phonons, so the emission peaks at 1.38 eV. Of that relaxation, 0.05 eV is the correction for the cell's size, mostly for the ions' polarisation beyond it. The motion and its forces are only those within the cell. By the forces that set off that motion, the phonons' mean energy is 34 meV, and so the Huang–Rhys factor is 5.8. That makes the band 0.19 eV wide at half its height in the cold, and 0.26 eV at 300 K. The two states' parabolas cross 2.4 eV up, which is the classical barrier to capture without light. Any error in HSE06's gap passes into these energies. Stiff modes rule the phonons' mean energy, so the Huang–Rhys factor is a lower bound. In our tests in GaN, this method's emission peaks were 0.15 to 0.9 eV too low.", "Each charge's spin was chosen at a k-point that splits degenerate levels, and in PBEsol unless another came close there, so a higher one may be the true one. Only its likeliest places were calculated, so a lower one may have been missed. Only the nearest neighbours are listed, so longer bonds may be left out. HSE06 often makes so wide a gap too narrow, by a few tenths of an eV or, in the widest, by over 2 eV, so levels may lie further from one edge or both than is given, and one just inside the true gap may be missed. The edges' error also passes into the formation energies of charged states, and of those with a shallow or localised carrier."], "on_the_method": {"known_error": "This sort of defect wasn't checked systematically, but donors' levels deeper than 0.1 eV were 0.4 eV from measured ones on average, and anion vacancies' 0.6 eV; formation energies were 0.5 eV off for Schottky and Frenkel pairs, nearly all in halides, and a like calculation of neutral oxygen vacancies was 0.8 eV off."}}, "run_times": {"this_property": ["Our DFT code, r²SCAN single point, 2 runs (8 atoms): 7 s (75 k-points) and 13 s (200 k-points) on 4 vCPUs (AMD EPYC).", "Our DFT code, r²SCAN single point with band energies, 3 runs (8 atoms, 75 k-points): from 10 s (bands at 9 k-points) to 19 s (bands at 49 k-points) on 4 vCPUs (AMD EPYC), summing to 39 s.", "Our DFT code, HSE06 single point with band energies (8 atoms, 75 k-points, bands at 3 k-points): 84 s on 16 vCPUs (AMD EPYC).", "Our DFT code, r²SCAN single point with band energies (8 atoms, 5×5×5 k-mesh, bands at 4 k-points): 8 s on 4 vCPUs (AMD EPYC).", "Our DFT code, r²SCAN DFPT Γ-point phonons, permittivity and Born charges with their ground state (8 atoms, 75 k-points, further k-points of its own for the field's response): 38 s on 16 vCPUs (AMD EPYC).", "pydefect, finite-size charge corrections, 15 runs: 2 to 4 s each on 4 vCPUs (Intel Xeon), summing to 33 s.", "Its runs, timed or not, include those on the perfect crystal, and any on an element, but not those behind its hull of competing phases."]}}